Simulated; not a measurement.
{"formula": "K2H2S", "space_group": "I4/mmm", "property": "spin–orbit splittings at the band edges", "method": {"name": "r²SCAN with spin–orbit coupling", "program": "dft", "known_error": "In our tests on 11 semiconductors with no atom heavier than tellurium, r²SCAN's split-off energies were typically 5% under the measured ones (in Carrier and Wei, arXiv:cond-mat/0403409), while its gaps are usually too narrow, and its spin splittings have had only one test against measurement (Sakano et al., arXiv:1205.3005)."}, "notes": ["The bands, and so the gap, were made self-consistent with spin–orbit coupling, with no atom moved.", "The crystal has an inversion, which with time reversal keeps every level twofold, so no band's spins are split.", "Coordinates of k are in the reciprocal axes of the conventional cell.", "The remaining notes are on the crystal's structure and ground state.", "The gap in r²SCAN is typically 20 to 30% too narrow, by our tests."], "structure": {"cell": {"a": 5.358, "c": 7.142}, "sites": [["K", "4d", 0, 0.5, 0.25], ["H", "4e", 0, 0, 0.4473], ["S", "2a", 0, 0, 0]], "relaxed_in": "r²SCAN", "starting_structure": "a calculated one from the Alexandria database"}, "values": {"r²SCAN_gap_without_the_coupling_eV": 3.92, "r²SCAN_gap_with_the_coupling_eV": 3.92, "valence_top_at": "zone-boundary point k = (0.5, 0.5, 0.5)", "conduction_bottom_at": "near k = (0, 0, 0.46)", "valence_spin_splitting_meV": 0, "valence_spin_splitting_coefficient_α_eV_Å": 0, "conduction_spin_splitting_meV": 0, "conduction_spin_splitting_coefficient_α_eV_Å": 0}, "ground_state": {"method": "r²SCAN", "program": "dft", "energy_above_hull_meV_per_atom": 0, "magnetic_order": "none"}, "notes_on_the_results": {"notes": ["Without the coupling, neither edge is a threefold level that lies clear of the other bands, so no split-off energy is given."]}, "run_times": {"this_property": ["r²SCAN+SOC single point with band energies (5 atoms, 5×5×5 k-mesh, with a search for the band edges over many further k-points): 5 s on 16 vCPUs (Intel Xeon)."]}}